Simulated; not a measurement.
{"formula": "NaTl5Cl6", "space_group": "C2/m", "property": "orbital make-up of the electronic states", "method": {"name": "r²SCAN+rVV10, with Löwdin's projections of the states", "program": "our DFT code", "known_error": "In our tests on 61 crystals, our DFT code and VASP agreed within 0.05 eV on a centre and 1 point on a share nine times in ten, but another choice of orbitals often changes a share by 10 to 60% of itself, and typically moves a centre by 0.1 eV, or by 0.3 for an early metal's d and 0.7 for a metal's p."}, "notes": ["Our DFT code projects the states on free atoms' orbitals, made orthogonal by Löwdin's method, and our own script averages over energy, so counts and shares are approximate.", "A shell's centre is the mean energy of the middle 80% of its filled states, over all its element's atoms, and its marks are the means around their 10% and 90% points. Its count includes its share of the bonds, so a formally empty shell has one too.", "Energies are from the valence-band top, and states are counted down to −17 eV. A shell may have gaps between its marks, so its centre is a mean and needn't be a level. Weight in a distant band can pull a mark far out, and the centre too.", "The shares of the highest filled and the lowest empty state are means over any states that are degenerate with them. Those within 0.3 eV can differ, since a flatter band nearby can outweigh that state.", "The rest of the states lies in shells that aren't named, such as most elements' outer s, or in no orbital, as between the atoms. Most metals' empty p shells aren't projected on, so their neighbours' counts and shares take in part of that weight.", "These states are calculated without spin–orbit coupling, which would split Tl 6p.", "The remaining notes are on the crystal's structure and ground state.", "Without spin–orbit coupling, the gap in r²SCAN+rVV10 of a halide of Tl or Pb is typically about 10% too narrow.", "With spin–orbit coupling a gap in r²SCAN+rVV10 is usually too narrow, so it needn't be nearer the real one than the gap without."], "structure": {"cell": {"a": 7.773, "b": 12.93, "c": 7.562, "beta": 108.54}, "sites": [["Na", "2a", 0, 0, 0], ["Tl", "2d", 0, 0.5, 0.5], ["Tl", "4g", 0, 0.3379, 0], ["Tl", "4h", 0, 0.177, 0.5], ["Cl", "4i", 0.2163, 0, 0.7409], ["Cl", "8j", 0.2219, 0.1514, 0.223]], "relaxed_in": "r²SCAN+rVV10", "starting_structure": "a calculated one from the Alexandria database"}, "values": {"filled_shells": {"Tl 6s": {"electrons_per_atom": 1.9, "centre_eV": -3.42, "lower_mark_eV": -4.9, "upper_mark_eV": -0.5}, "Tl 6p": {"electrons_per_atom": 0.8, "centre_eV": null, "lower_mark_eV": null, "upper_mark_eV": -1.5}, "Cl 3p": {"electrons_per_atom": 5.5, "centre_eV": -2.06, "lower_mark_eV": -3.7, "upper_mark_eV": -0.8}}, "shares_within_0.3_eV_of_the_valence_band_top_percent": {"Cl 3p": 60, "Tl 6s": 36, "Tl 6p": 3, "the rest": 1}, "shares_within_0.3_eV_of_the_conduction_band_bottom_percent": {"Tl 6p": 81, "Cl 3p": 5, "Tl 6s": 2, "the rest": 13}, "shares_of_the_highest_filled_state_percent": {"Cl 3p": 57, "Tl 6s": 39, "Tl 6p": 2, "the rest": 2}, "shares_of_the_lowest_empty_state_percent": {"Tl 6p": 83, "Cl 3p": 4, "the rest": 13}}, "ground_state": {"method": "r²SCAN+rVV10", "program": "our DFT code", "energy_above_hull_meV_per_atom": 39, "magnetic_order": "none"}, "notes_on_the_results": {"notes": ["Part of Tl 6p lies far down, among the s bands, which pull its lower mark down to −14.3 eV, and can pull its centre too, which comes out at −4.62 eV, so neither is given as a value."]}, "run_times": {"this_property": ["Our DFT code, r²SCAN+rVV10 single point with density of states (12 atoms, 4×4×4 k-mesh, 648-point k-mesh for the density of states): 22 s on 16 vCPUs (AMD EPYC)."]}}